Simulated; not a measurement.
{"property": "capture of carriers at a defect's level", "host": "Hf₀.₅Zr₀.₅O₂ in hafnia's polar orthorhombic form, with Hf and Zr in alternate (001) planes", "formula": "HfZrO4", "space_group": "Pc", "defect": "F on a site of O next to a vacancy of Hf", "symbol": "F_O–v_Hf", "level": "(-1/-2)", "lies_on": "site 2 of O's 4 kinds (2 Hf and 1 Zr at a mean 2.11 Å in the crystal)", "method": "Every value is calculated by DFT, and not measured, in our plane-wave PAW DFT code. Each is under its method's name: the screened hybrid HSE06; DD-r²SCAN, which is r²SCAN with a share of 1/ε∞ = 0.205 of unscreened exact exchange; the middle-range hybrid HISS; or plain r²SCAN, whose gap is too narrow. The cell has 144 sites, on r²SCAN's lattice, with one mean-value k-point and smooth cutoffs centred on 510 eV (HSE06 and HISS) and 570 eV (DD-r²SCAN and r²SCAN). Each charge's start came from a search of many sites, shapes and spins in r²SCAN and HSE06, on an earlier build. HSE06 relaxed those starts. To find two states that a downhill path joins, one charge's structure is then given the other charge and relaxed. Each method relaxed both states at those spins, and followed each along the line through the minima, with closed shells kept unpolarised. Lower electronic states were searched for at both minima's structures, and not at the other points. The points take a looser SCF tolerance than the default, which moved a test's energy by under 0.2 meV. Where the carrier leaves its orbital on the defect, the difference of the two curves is extended as a straight line. Levels have Kumagai and Oba's correction (Phys. Rev. B 89, 195205), and count from that method's own band edges. The ions beyond the cell are added, as a second vibration that a point charge displaces, to the relaxation energies, Huang–Rhys factors, light, barriers and cross-sections. Cross-sections follow Alkauskas, Yan and Van de Walle (Phys. Rev. B 90, 075202), on each method's anharmonic curves. All take HSE06's electron–phonon coupling with the bands within 26 meV of the edge, uncorrected for the cell's charge, and a point charge's Sommerfeld factor at HSE06's harmonic mean mass. That analysis is by our own code. There is no spin–orbit coupling, dispersion term, vibrational entropy or narrowing of the gap by vibrations.", "lab_check": {"result": "This kind missed most of the marks that were set before it was compared with measurements. Only its levels passed. The figures are HSE06's, mostly for Si, Ge and GaN, and no gate oxide or silicon nitride was checked.", "levels": "Passed in HSE06 and DD-r²SCAN, and missed in the other two. 55 of 57 were found, and missed by 0.13 eV on average (10% of the gap), and by up to 0.67. DD-r²SCAN's missed by 0.13, HISS's by 0.18 and r²SCAN's by 0.28. Differences within a host missed by 0.14 eV, which is 90% of their mean size, though those over 0.2 eV had the right sign in 93% of pairs. The only three in oxides (Ga₂O₃ and ZnO) were all about 0.4 eV too shallow (34 to 71% of their depth). HSE06's gaps of GaN and AlN are 8% too narrow, and the other hybrids' 5 to 16% too wide. Oxides' gaps may be further off.", "relaxation_energies": "Missed. 20 were too large by 0.17 eV on average (53% of the measured mean), as an offset and not a factor, and the other hybrids' were larger still. In GaN about 0.07 eV of that comes from how the measured ones are defined. Changes within a host were good to 28%, and those over 0.1 eV had the right sign in 96% of pairs. Ten phonon energies were 37% too low, largely as they leave out the ions beyond the cell.", "light": "Missed. All 16 energies were too low, by 0.45 eV on average (17%; DD-r²SCAN's missed by 12% and HISS's by 11%) and by up to 1.3 in ZnO, though changes over 0.2 eV within a host all had the right sign. Ten widths in GaN were within 11% on average, but their order was unreliable.", "cross_sections": "Missed badly. 30 of 44 got a value. The 16 that release under three times their relaxation energy were off by a median factor of 10, and by up to 10⁵. The other 14 were off by a median factor of about 6,000, and by up to 10¹⁰ or more, nearly all too low, as were all 7 at attractive centres.", "barriers": "Missed. The cross-sections' own had a value for only 11, which missed by 0.02 eV on average, or as much as their size. Of the 16 classical barriers on the curves, 8 were under 0.1 eV, and the rest were 0.12 to 2.3 eV. So a high barrier or a small cross-section here doesn't show that the real capture is slow."}, "known_error": "A random sample, of 69 levels of 25 defects, was repeated in HSE06 in a cell about twice as large, at one k-point. In gaps over 2 eV the levels moved by 0.3% of the gap on average, the relaxation energies by 1.5% of their mean and the barriers by 5% of theirs. In narrower gaps those were 1.3%, 7% and 27%, the last mostly in a few cases. Cross-sections typically moved under twofold, but at worst by over 10⁵ (in Ge). By the later, fuller set of those repeats, about one in nine distances between the minima, and one in seven Huang–Rhys factors, moved by 10% or more. Searching 26 crossings in all coordinates changed their barriers by about 20% of their mean, and lowered 5 by over 0.1 eV. In a small cell, VASP's HSE06 repeated 172 sums of the two relaxation energies to 0.3% of their mean in the wider gaps, and to 0.5% in the narrower. In one more it ended in another electronic state, and was 55% higher. A barrier that rests on an extended curve is rough. Searching 61 defects again, with three times the random moves, found a lower state at 7 of their 183 stable charges (4%).", "definitions": "Q is the mass-weighted distance along the straight line from the higher charge's minimum (x = 0) to the lower's (x = 1). A charge's relaxation energy is its energy at the other's structure above its own minimum. Its phonon energy is from the cell's curvature along Q about that minimum, and its Huang–Rhys factor counts the phonons in its relaxation. A barrier on the curves is the least classical energy at which the two states meet, with the carrier at its band's edge. Tunnelling or a crossing off the line can make a real activation energy far lower, and a repulsive centre's field adds to it. Marcus's is (released − λ)²/4λ, for the mean relaxation energy λ, where the two are within twofold. A capture is inverted if it releases more than the final charge's relaxation energy. Light's energies are vertical ones, between the level and that band's edge. They're given where they lie in the gap and both charges keep the carrier on the defect, and don't show that it glows. A width is at half height, for a Gaussian. It takes one vibration along the line for all those in the cell, and so is narrower than they would give wherever soft and stiff ones both take part. A cross-section is for direct capture by many phonons alone, into one final structure, and is the coefficient over √(3kT/m), with the density-of-states mass. It leaves out capture through excited or hydrogen-like states, other vibrations, Auger capture and light, so a real one can be far larger. The carrier is taken to be in its band, though many oxides trap holes by themselves. A host's atom between the sites, with an empty site beside it, has sometimes just swung aside by about 1 Å, with its bonds whole. A small v is a vacancy.", "notes_with_values_in_HSE06_unless_they_name_another_method": ["In this host HSE06 traps a hole with no defect, about 0.35 eV from its band's edge. So a defect binds one only by as much as its level is deeper than that.", "Some of these results are doubtful; see the notes after them."], "band_gap_eV": {"HSE06": 5.62, "DD-r²SCAN": 6.33, "HISS": 6.49, "r²SCAN": 4.47}, "level_above_valence_band_eV": {"HSE06": 1.77, "DD-r²SCAN": 1.9, "HISS": 2.3, "r²SCAN": 0.71}, "distance_between_the_minima_u½Å": {"HSE06": 3.73, "DD-r²SCAN": 3.96, "HISS": 4.2, "r²SCAN": 3.73}, "longest_move_of_an_atom_Å": {"HSE06": 0.56, "DD-r²SCAN": 0.61, "HISS": 0.68, "r²SCAN": 0.54}, "part_of_each_relaxation_energy_from_ions_beyond_the_cell_eV": 0.29, "states": [{"charge": -1, "net_spin_μB": 0, "structure_in_HSE06": "One O lies between the sites, with 1 O at 1.44 Å, 2 Zr at 2.12 to 2.18 Å and 1 Hf at 2.55 Å. One F lies on a 3-fold site of O, with 1 Hf at 2.14 Å, 1 Zr at 2.14 Å and 4 O at 2.45 to 2.75 Å. A 7-fold site of Hf is empty, 3.24 Å from the O and 2.11 Å from the F. A 3-fold site of O is empty, 1.17 Å from the O and 3.03 Å from the F. The two empty sites are 2.13 Å apart. Those two atoms are 4.13 Å apart.", "relaxation_is_a_rough_one_from_an_extended_curve_in": "r²SCAN", "relaxation_energy_eV": {"HSE06": 2.42, "DD-r²SCAN": 2.51, "HISS": 3.3, "r²SCAN": 1.34}, "phonon_energy_meV": {"HSE06": 75, "DD-r²SCAN": 75, "HISS": 82, "r²SCAN": 68}, "Huang_Rhys_factor": {"HSE06": 32.0, "DD-r²SCAN": 33.0, "HISS": 40.0, "r²SCAN": 19.0}}, {"charge": -2, "net_spin_μB": 1, "structure_in_HSE06": "One F lies on a 3-fold site of O, with 1 Hf at 2.15 Å, 1 Zr at 2.15 Å and 4 O at 2.45 to 2.76 Å. A 7-fold site of Hf is empty, 2.11 Å from the F. Of the host's other atoms, these have drawn together: O–Hf from 3.44 to 2.71 Å.", "relaxation_energy_eV": {"HSE06": 3.89, "DD-r²SCAN": 4.09, "HISS": 4.32, "r²SCAN": 3.67}, "phonon_energy_meV": {"HSE06": 33, "DD-r²SCAN": 32, "HISS": 31, "r²SCAN": 32}, "Huang_Rhys_factor": {"HSE06": 110.0, "DD-r²SCAN": 120.0, "HISS": 130.0, "r²SCAN": 110.0}}], "electron_capture": {"reaction": "F_O–v_Hf(-1) + e⁻ → F_O–v_Hf(-2)", "centre": "repulsive", "energy_released_eV": {"HSE06": 3.85, "DD-r²SCAN": 4.43, "HISS": 4.2, "r²SCAN": 3.76}, "barrier_rests_on_an_extended_curve_in": "HSE06, DD-r²SCAN and HISS", "barrier_on_the_curves_eV": {"HSE06": 0.0, "DD-r²SCAN": 0.0, "HISS": 0.01, "r²SCAN": 0.0}, "Marcus's_barrier_eV": {"HSE06": 0.04, "DD-r²SCAN": 0.1, "HISS": 0.01}, "emitted_light_eV": {"DD-r²SCAN": 0.33, "r²SCAN": 0.09}, "no_cross_section": "No usable electron–phonon coupling was obtained."}, "hole_capture": {"reaction": "F_O–v_Hf(-2) + h⁺ → F_O–v_Hf(-1)", "centre": "attractive", "energy_released_eV": {"HSE06": 1.77, "DD-r²SCAN": 1.9, "HISS": 2.3, "r²SCAN": 0.71}, "Marcus's_barrier_eV": {"HSE06": 0.15, "DD-r²SCAN": 0.15, "HISS": 0.15}, "absorbed_light_that_frees_the_carrier_eV": {"DD-r²SCAN": 6.0, "r²SCAN": 4.38}, "doubts_on_the_cross_section": "The coupling was taken at a minimum beyond the stretch over which the curves follow one orbital, so it may be another orbital's. An attractive centre often captures much faster through its hydrogen-like states.", "direct_multiphonon_cross_section_at_300_K_cm²": {"HSE06": 2.7e-15, "DD-r²SCAN": 6.8e-15, "HISS": 4.1e-16, "r²SCAN": 1.1e-16}, "its_range_among_the_hybrids_in_decades": 1.2, "in_HSE06": {"coupling_eV_per_u½Å": 0.024, "coupling_taken_at": "F_O–v_Hf(-1)", "Sommerfeld_factor_at_300_K": 18.0, "coefficient_at_300_K_cm³_per_s": 2e-08, "cross_section_cm²": {"150 K": 6.8e-16, "450 K": 5.6e-15}, "its_activation_energy_near_300_K_eV": 0.05}}, "agreement_between_methods": {"the_level_lies": {"in the gap's lower half": "HSE06, DD-r²SCAN, HISS and r²SCAN"}, "the_lower_barrier_on_the_curves_is": {"the electron's": "HSE06, DD-r²SCAN, HISS and r²SCAN"}, "the_electron's_capture_is": {"not inverted": "HSE06 and HISS", "inverted": "DD-r²SCAN and r²SCAN"}, "the_hole's_capture_is": {"not inverted": "HSE06, DD-r²SCAN, HISS and r²SCAN"}, "range_of_λ_among_the_hybrids_as_percent_of_its_mean": 19}, "atoms_in_HSE06": {"orbital_that_takes_the_carrier": "By Löwdin's projections at x = 0.4 and one k-point, which can make like atoms differ, it has 45% on O1 (mostly p) and 39% on O2 (mostly p), and 1% on the half of the atoms that is furthest from the defect.", "bonds_and_near_distances_that_change_most_Å_from_-1_to_-2": ["O1–O2 1.444 → 2.222", "O1–O9 5.480 → 4.931", "O4–O1 3.507 → 3.014", "O1–F1 4.126 → 3.650", "O2–Hf3 2.241 → 2.069", "O1–Hf2 2.546 → 2.708", "O2–Hf2 2.247 → 2.135", "Zr1–O10 2.129 → 2.225", "Zr3–O1 2.177 → 2.093"], "columns": "atom | place at x = 0, in Å from the defect's middle | move to x = 1, in Å | moments at x = 0 and 1, in μB | Bader charges likewise", "nearest_atoms": ["O1 | 0.69 0.11 1.95 | -0.32 -0.19 -0.42 | 0.00 0.65 | -0.71 -0.92", "F1 | -1.00 0.80 -1.75 | 0.00 0.01 0.01 | 0.00 0.00 | -0.79 -0.80", "O2 | 1.52 0.14 3.13 | 0.12 -0.08 0.22 | 0.00 0.27 | -0.77 -1.22", "Zr1 | 2.34 -1.14 1.45 | -0.10 0.08 0.07 | 0.00 0.00 | 2.69 2.71", "Hf1 | -2.76 1.76 -0.97 | -0.01 0.00 0.00 | 0.00 0.00 | 2.80 2.79", "Zr2 | -0.40 1.75 -3.57 | 0.00 0.00 0.01 | 0.00 0.00 | 2.75 2.75", "Zr3 | -0.55 1.88 1.66 | 0.04 -0.06 -0.03 | 0.00 0.01 | 2.72 2.73", "O3 | 1.67 0.17 -1.86 | 0.01 0.01 -0.01 | 0.00 0.00 | -1.29 -1.29", "O4 | -1.60 -2.00 0.34 | -0.01 0.00 -0.02 | 0.00 0.01 | -1.31 -1.30", "O5 | 1.22 -2.36 0.33 | 0.00 -0.02 0.03 | 0.00 0.01 | -1.32 -1.32", "O6 | 1.14 -2.52 -2.38 | -0.01 0.01 0.00 | 0.00 0.00 | -1.33 -1.34", "O7 | -1.04 0.81 3.50 | 0.02 0.01 -0.01 | 0.00 0.00 | -1.37 -1.37", "O8 | -1.71 3.08 -2.25 | 0.00 0.01 0.00 | 0.00 0.00 | -1.39 -1.39", "O9 | -1.83 -2.10 -2.38 | 0.00 0.00 -0.01 | 0.00 0.00 | -1.31 -1.31", "Hf2 | -0.18 -0.98 4.07 | 0.07 0.04 -0.03 | 0.00 0.00 | 2.77 2.78", "Hf3 | 2.55 1.88 4.10 | -0.03 -0.10 -0.02 | 0.00 0.01 | 2.77 2.77", "O10 | 3.86 -2.02 0.25 | -0.03 0.04 0.02 | 0.00 0.00 | -1.38 -1.39"]}, "curves_in_HSE06": {"columns": "x | Q in u½Å | the cell's energy in eV above its own minimum, of F_O–v_Hf(-1) | of F_O–v_Hf(-2). Brackets mark a point that the curve leaves out, as one charge's electrons are changing their state there or before it, and a dash one that wasn't obtained.", "points": ["-0.40 | -1.51 | 2.664 | –", "-0.32 | -1.19 | 1.450 | –", "-0.23 | -0.85 | 0.631 | –", "-0.15 | -0.58 | 0.262 | (4.263)", "0.00 | 0.00 | 0.000 | (3.605)", "0.20 | 0.75 | 0.269 | 2.160", "0.40 | 1.49 | 0.829 | 1.027", "0.60 | 2.24 | 1.416 | 0.384", "0.80 | 2.99 | 1.856 | 0.082", "1.00 | 3.73 | 2.135 | 0.000", "1.25 | 4.68 | (2.385) | 0.101", "1.63 | 6.07 | (2.832) | 0.584", "1.97 | 7.37 | – | 1.417", "2.32 | 8.65 | – | 2.575"]}, "host_crystal": {"primitive_cell_Å": ["0.0000 5.0511 0.0000", "-0.0077 0.0000 5.0781", "5.2654 0.0000 -0.0080"], "supercell_matrix": [[-2, 1, -1], [1, -2, -1], [-1, -2, 1]], "nearest_image_Å": 12.5, "means_over_directions_in_r²SCAN": {"optical_permittivity": 4.88, "static_permittivity": 23.6, "mean_longitudinal_optical_phonon_meV": 83}, "masses_of_one_band_and_valley_in_HSE06": {"electron": {"density_of_states": 1.8, "harmonic_mean": 1.8}, "hole": {"density_of_states": 2.5, "harmonic_mean": 1.7}}}, "notes_on_the_results": {"notes_with_values_in_HSE06_unless_they_name_another_method": ["This F_O–v_Hf(-1) lies 0.22 eV above the lowest that was found at that charge, which lies on site 1 of O's 4 kinds (1 Hf and 2 Zr at a mean 2.11 Å in the crystal). The level between the two charges' lowest states, which needs a change of site, is at 1.99 eV from the valence band's edge.", "F_O–v_Hf(-1) is never the lowest charge (a negative U), by at least 0.04 eV: 0 and -3 are equal at 1.72 eV from the valence band's edge, though their lowest states and its own aren't all on one kind of site.", "At the other charge's structure F_O–v_Hf(-1) has a lower electronic state than the one whose values are given: by 0.71 eV in HSE06 (net spin 0 μB), 0.92 eV in DD-r²SCAN (net spin 0 μB) and 1.27 eV in HISS (net spin 2 μB).", "F_O–v_Hf(-2) is never the lowest charge (a negative U), by at least 0.31 eV: 0 and -3 are equal at 1.72 eV from the valence band's edge, though their lowest states and its own aren't all on one kind of site.", "In HSE06, DD-r²SCAN and HISS the carrier changes its orbital on the defect between the minima. The curves keep to one orbital, so barriers beyond that change are less sure.", "In DD-r²SCAN and HISS an atom moves by over 0.6 Å, so one straight vibration describes the change only roughly."]}, "run_times": ["HSE06 relaxation and search for lower electronic states in our DFT code, 4 runs (143 atoms): 34 to 77 s each on one H100.", "HSE06 in our DFT code: both charges' relaxations, the points of both curves, and the searches for lower electronic states (143 atoms): 270 s on one H100.", "HSE06 relaxation of the perfect supercell, and band edges in the primitive cell, in our DFT code (144 atoms): 24 s on one H200.", "HSE06 electron–phonon couplings with the band edges in our DFT code (143 atoms): 63 s on one H100.", "DD-r²SCAN in our DFT code: both charges' relaxations, the points of both curves, and the searches for lower electronic states (143 atoms): 394 s on one H100.", "DD-r²SCAN relaxation of the perfect supercell, and band edges in the primitive cell, in our DFT code (144 atoms): 31 s on one H200.", "HISS in our DFT code: both charges' relaxations, the points of both curves, and the searches for lower electronic states (143 atoms): 348 s on one H100.", "HISS relaxation of the perfect supercell, and band edges in the primitive cell, in our DFT code (144 atoms): 34 s on one H200.", "r²SCAN in our DFT code: both charges' relaxations, the points of both curves, and the searches for lower electronic states (143 atoms): 1,084 s on 32 vCPUs (Intel Xeon 6975P-C).", "r²SCAN relaxation of the perfect supercell, and band edges in the primitive cell, in our DFT code (144 atoms): 30 s on 32 vCPUs (AMD EPYC)."]}